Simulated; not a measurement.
{"material": "amorphous Al₄₃B₃₁Si₁₈Ba₈ oxynitride with 34% N", "nominal_atomic_percent": {"Al": 18.5, "B": 13.33, "Ba": 3.44, "N": 19.38, "O": 37.61, "Si": 7.74}, "how_its_cells_were_made": "The learned potential PET-MAD-S 1.6 cooled 6 melts of about 98 atoms (starting temperature 3800 to 4400 K) at 100 to 120 K/ps, with its pressure corrected to DFT's, to 45% of their starting temperature, and then to 300 K in a few ps. VASP, in r²SCAN+rVV10 without spin, then relaxed each glass's atoms and volume at 0 K. Springs kept the hot anions from pairing. So fast a quench leaves more disorder than a real glass has, and the composition may really crystallise or unmix.", "cell": "Number 3 of 6. One cell's values scatter about the glass's.", "atoms_in_the_cell": {"Al": 18, "B": 13, "Ba": 3, "N": 19, "O": 37, "Si": 8}, "structure": {"method": "A learned potential's quench, last relaxed in r²SCAN+rVV10 by our DFT code.", "cubic_cell_side_angstrom": 10.388, "positions_angstrom": {"Al": [[7.95, 2.74, 2.19], [6.96, 0.89, 3.74], [7.43, 3.83, 5.06], [4.2, 10.09, 6.11], [7.01, 7.85, 0.28], [0.16, 8.14, 5.42], [5.95, 5.04, 0.82], [8.64, 1.96, 10.12], [9.5, 3.65, 7.66], [0.3, 6.44, 8.26], [5.56, 8.02, 7.04], [8.46, 7.74, 7.95], [0.47, 3.33, 0.91], [3.52, 6.71, 1.88], [3.42, 3.63, 0.85], [3.09, 0.04, 9.22], [7.6, 7.07, 4.92], [5.59, 1.06, 0.75]], "B": [[4.78, 2.48, 5.13], [2.98, 3.93, 5.21], [9.21, 5.85, 4.14], [4.96, 4.73, 6.0], [7.56, 10.19, 9.09], [9.35, 1.01, 7.88], [4.34, 8.63, 0.51], [8.82, 10.12, 4.71], [4.58, 0.42, 3.56], [7.2, 10.3, 6.67], [2.2, 9.89, 3.9], [3.16, 2.08, 7.06], [2.13, 8.0, 9.84]], "Ba": [[0.24, 2.07, 4.46], [6.05, 2.73, 8.23], [9.96, 9.67, 1.13]], "N": [[3.35, 2.59, 5.66], [9.51, 2.18, 1.36], [7.75, 8.78, 9.28], [1.04, 7.04, 9.85], [1.76, 5.99, 2.16], [3.5, 0.77, 7.47], [5.29, 1.3, 4.56], [1.93, 4.28, 10.28], [8.48, 3.61, 9.26], [0.65, 4.71, 7.75], [9.94, 5.02, 0.75], [1.54, 0.15, 2.88], [8.07, 0.27, 7.7], [9.35, 7.22, 4.43], [3.12, 7.91, 0.5], [4.02, 8.21, 6.12], [5.36, 7.86, 1.26], [7.08, 0.86, 9.95], [5.63, 3.63, 5.42]], "O": [[7.55, 10.35, 5.33], [2.04, 4.1, 4.25], [9.89, 9.8, 5.42], [5.48, 5.45, 7.04], [1.67, 6.56, 4.99], [5.91, 9.83, 6.91], [6.31, 7.52, 3.93], [10.13, 7.72, 7.15], [9.87, 1.95, 7.05], [7.33, 6.09, 0.21], [5.28, 4.87, 9.56], [8.27, 3.98, 6.51], [7.88, 5.38, 4.3], [2.83, 3.01, 8.05], [7.09, 4.05, 1.57], [10.2, 4.94, 3.83], [7.27, 7.53, 6.6], [5.72, 9.86, 3.21], [4.57, 9.91, 10.32], [3.67, 7.38, 3.49], [8.95, 6.22, 8.78], [6.7, 1.48, 2.08], [1.75, 8.85, 4.74], [3.5, 10.2, 4.34], [7.96, 2.54, 3.99], [7.68, 8.5, 1.83], [4.6, 2.46, 0.24], [2.2, 0.7, 0.24], [2.11, 2.69, 1.85], [3.69, 5.04, 5.6], [5.24, 7.39, 8.65], [3.13, 5.64, 8.29], [4.32, 5.06, 1.58], [2.21, 8.96, 8.88], [4.08, 0.89, 2.26], [9.8, 0.95, 9.18], [8.68, 0.09, 3.43]], "Si": [[6.25, 8.42, 2.63], [8.64, 5.12, 10.05], [2.48, 1.05, 1.79], [1.05, 5.78, 0.61], [1.35, 5.52, 3.71], [4.71, 5.89, 8.47], [3.02, 7.62, 4.92], [2.08, 4.37, 8.54]]}}, "density": {"method": "The volume that VASP's r²SCAN+rVV10 gave after the learned potential's quench.", "known_error": "It was 4% from the measured density (root mean square) in 45 oxide glasses and dense films.", "g_per_cm3": 3.14}, "thermal_conductivity": {"method": "Calculated by the harmonic theory of Allen and Feldman, in r²SCAN+rVV10 without spin, by our plane-wave PAW DFT code. That relaxed the cell's atoms again at its volume, to 0.003 eV/Å, and found its force constants by perturbation theory, at 500 eV and Γ. They were interpolated to 4×4×4 wavevectors, with the long-ranged forces of the Born charges. A mode's diffusivity sums its couplings to the others by the heat flux, and we gave that sum's delta function a Gaussian's standard deviation of 1.8 meV, which is four spacings of the lower half of the modes. The modes have Bose–Einstein statistics, and the structure is frozen at every temperature. Anharmonicity, the long free paths of sound waves, any electrons' heat and a film's interfaces are left out.", "known_error": "It usually reads low, and it failed its check on films. For about 55 bulk oxide glasses at room temperature, it gave a median 0.8 of the measured value, and 0.65 to 1.1 for eight in ten. About a quarter of those were measured as diffusivities, which we multiplied by our own heat capacities. For 19 oxide and nitride films the median was 0.8 too, but that range was 0.5 to 1.6, and it predicted the changes between one laboratory's films no better than assuming none. In–Zn and In–Ga–Zn oxides read 0.45 to 0.75, and no oxide of Hf or Zr could be checked. Other temperatures are nearly unchecked, and the cold values can be much lower still, as Si₃N₄'s was at 100 K.", "at_300_k_w_per_m_k": 0.962, "along_x_y_and_z_at_300_k_w_per_m_k": [0.981, 0.952, 0.954], "by_temperature_w_per_m_k": {"100 K": 0.405, "150 K": 0.61, "200 K": 0.764, "250 K": 0.878, "300 K": 0.962, "400 K": 1.08, "500 K": 1.14, "600 K": 1.19}}, "dielectric_response": {"method": "Perturbation theory in r²SCAN+rVV10 by our DFT code, on a shifted 2×2×2 mesh, with the ions' part from the harmonic modes at Γ. One soft mode can dominate that part in a cell.", "known_error": "These weren't themselves checked against measurements. In 356 oxide cells both constants were a median 2% above those of a method in VASP, whose static constant erred by about 25% against measured oxides. That one was 1.6 to 1.8 times too high for five of nine films with much La or Zr, and only 0.4 to 0.6 of the four highest measured constants, those of Nb₂O₅, SrTa₂O₆, LaLuO₃ and a bismuth borate.", "electronic_dielectric_constant": 3.15, "static_dielectric_constant": 10.6, "mean_born_charges_e": {"Al": 2.73, "B": 2.06, "Ba": 2.68, "N": -2.14, "O": -1.87, "Si": 3.22}}, "run_times": ["r²SCAN+rVV10 relaxation, perturbation theory with a field and Allen–Feldman sums in our DFT code (98 atoms): 363 s on 16 vCPUs (AMD EPYC)."]}